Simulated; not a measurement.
{"formula": "RhPd", "space_group": "R-3m", "property": "Bader charges", "method": {"name": "r²SCAN, with Bader's analysis of the density", "program": "our DFT code", "known_error": "In our tests on over 100 crystals, our DFT code's and VASP's mean charges of an element differed by 0.01 e in the median, and by about 0.3 e at most, in perchlorates, where our DFT code's match a calculation with all the electrons."}, "notes": ["A Bader charge is not an oxidation state: in a salt it's usually smaller, and in an alloy it also counts how the atoms share the space.", "Our own script averages the atoms' charges, and gives any maximum of the density on a bond between two like atoms of a non-metal or metalloid to those atoms.", "Electrons between the atoms, as in an electride, count as an atom's unless the density has a maximum there."], "caution": "The crystal's structure or ground state is in some doubt; see the notes after the results.", "values": {"mean_charges_e": {"Rh": 0.05, "Pd": -0.05}, "mean_basin_volumes_Å3": {"Rh": 14.0, "Pd": 14.6}}, "structure": {"cell": {"a": 2.729, "c": 26.623}, "sites": [["Rh", "6c", 0, 0, 0.1272], ["Pd", "6c", 0, 0, 0.3765]], "relaxed_in": "r²SCAN", "starting_structure": "a calculated one from the Alexandria database"}, "ground_state": {"method": "r²SCAN", "program": "our DFT code", "energy_above_hull_meV_per_atom": 44, "magnetic_order": "none"}, "notes_on_the_results": {"notes": ["The remaining notes are on the crystal's structure and ground state.", "Learned potentials relaxed some other structures of this formula and put them higher, and DFT didn't calculate them, so one may still be lower."]}, "run_times": {"this_property": ["Our DFT code, r²SCAN single point with Bader charges (4 atoms, 3,456 k-points): 17 s on 4 vCPUs (AMD EPYC)."]}}